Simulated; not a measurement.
{"formula": "Li3SbS3", "space_group": "Pna2_1", "property": "piezoelectric response", "method": {"name": "r²SCAN, from the Berry phases and stresses of strained cells, the Born charges and the vibrations at Γ, at 0 K", "program": "dft", "known_error": "In our tests of r²SCAN on three crystals like wurtzite, d₃₃ was 2 to 20% from the measured one, and a soft crystal's coefficients, or those whose electrons' and atoms' parts largely cancel, can be much further off."}, "notes": ["The coefficients are the independent ones of one domain, in Voigt's notation, with x along a and y in the plane of a and b. e is for a held strain, and d for a free crystal. Both change sign in the inverted crystal.", "The values leave out spin–orbit coupling.", "The remaining notes are on the crystal's structure and ground state.", "The gap in r²SCAN is typically 20 to 30% too narrow, by our tests."], "caution": "The crystal's structure or ground state is in some doubt; see the notes after the results.", "values": {"largest_longitudinal_e_C_per_m2": 0.28, "largest_longitudinal_d_pC_per_N": 6.9, "largest_shear_d_pC_per_N": 11.4, "size_of_hydrostatic_d_pC_per_N": 0.2, "largest_longitudinal_g_mV_m_per_N": 45.2, "largest_thickness_coupling_k2_percent": 0.9, "largest_shear_thickness_coupling_k2_percent": 1.5, "largest_clamped_film_e31f_C_per_m2": 0.25, "largest_harvesting_figure_GPa": 0.42, "e_C_per_m2": {"e15": 0.02, "e24": -0.1, "e31": 0.17, "e32": -0.09, "e33": -0.28}, "d_pC_per_N": {"d15": 1.3, "d24": -6.5, "d31": 7.6, "d32": -1.0, "d33": -6.9}, "elastic_constants_GPa": {"C11": 38.9, "C12": 14.5, "C13": 16.1, "C22": 74.5, "C23": 19.1, "C33": 55.5, "C44": 15.6, "C55": 19.7, "C66": 13.7}}, "structure": {"cell": {"a": 8.005, "b": 6.796, "c": 10.128}, "sites": [["Li", "4a", 0.06, 0.0436, 0], ["Li", "4a", 0.0888, 0.3458, 0.4585], ["Li", "4a", 0.2431, 0.3747, 0.1588], ["Sb", "4a", 0.2368, 0.3948, 0.7751], ["S", "4a", 0.0368, 0.1384, 0.2663], ["S", "4a", 0.1607, 0.696, 0.4583], ["S", "4a", 0.178, 0.7041, 0.0818]], "relaxed_in": "r²SCAN", "starting_structure": "a calculated one from the Materials Project"}, "ground_state": {"method": "r²SCAN", "program": "dft", "energy_above_hull_meV_per_atom": 0, "magnetic_order": "none"}, "notes_on_the_results": {"notes": ["The longitudinal e is largest in size along c, at −0.28 C/m². Of that, +0.03 comes from the electrons with the atoms held, and −0.31 from the atoms' shifts, to which the vibration at 293 cm⁻¹ (60% S and 31% Li, by kinetic energy) gives −0.44.", "A plate's most nearly longitudinal thickness vibration has a coupling k² of up to 0.9%, with the plate's normal along c. Along it, the static permittivity with the cell held is 16.9, and the stiffness against stretching is 56 GPa. A shear thickness vibration's k² is up to 1.5%, with the normal along (x, y, z) = (0.63, 0.00, 0.77). Its motion is along (x, y, z) = (0.83, 0.00, −0.56), with an e of 0.17 C/m² in size and a stiffness at zero field of 15.4 GPa. The static permittivity along that normal is 13.5.", "In a film that its substrate holds in the plane, the transverse coefficient e₃₁,f, which is the charge on its faces for a stretch in the plane, is up to 0.25 C/m² in size, with the film's normal along c. With that normal, e₃₁,f is +0.25 C/m² for a stretch along (x, y, z) = (1.00, 0.00, 0.00), against 0.00 for one across that. Of the +0.25, −0.09 comes from the electrons with the atoms held, and +0.34 from the atoms' shifts, to which the vibration at 293 cm⁻¹ (60% S and 31% Li, by kinetic energy) gives +0.32. The harvesting figure e₃₁,f²/ε is up to 0.42 GPa, with the normal along c, where the film's relative permittivity is 17.1.", "In size, the largest longitudinal d is 6.9 pC/N, along c. The largest voltage coefficient g of a plate with electrodes on its faces, which is d over the free crystal's permittivity, both along its normal, is 45.2 mV m/N, along (x, y, z) = (0.00, 0.34, 0.94). The largest shear coefficient of any cut is 11.4 pC/N in size, with the field along (x, y, z) = (0.57, 0.00, 0.82), and the shear in a plane that contains the field. The hydrostatic coefficient, which is the polarisation that an equal pressure on all sides gives, is 0.2 pC/N in size. For a field along the polar axis, in whichever sense gives the larger result, the least of the three principal strain coefficients is −6.9 pC/N.", "The remaining notes are on the crystal's structure and ground state.", "Learned potentials relaxed some other structures of this formula and put them higher, and DFT didn't calculate them, so one may still be lower."]}, "run_times": {"this_property": ["r²SCAN DFPT Γ-point phonons, permittivity and Born charges with their ground state (28 atoms, 36 k-points, further k-points of its own for the field's response): 3.4 min on 16 vCPUs (Intel Xeon).", "r²SCAN single point with Berry-phase polarisation (28 atoms, 36 k-points): 17 s on 4 vCPUs (AMD EPYC).", "r²SCAN single point with Berry-phase polarisation, 6 runs (28 atoms, 36 k-points): 11 to 22 s each on 16 vCPUs (Intel Xeon), summing to 96 s.", "Together these used 81 vCPU-minutes."]}}